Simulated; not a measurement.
{"formula": "ZnSnP2", "space_group": "I-42d", "property": "the optical frequencies, with the atoms that move in each", "method": {"name": "lattice dynamics at Γ, starting from the crystal as relaxed in LDA", "program": "our DFT code", "run_in": "LDA", "as_run": ["Our DFT code calculated the vibrations at Γ by perturbation theory in LDA, for the relaxed crystal."], "in_general": "The harmonic frequencies at the zone centre of the primitive cell are calculated in the ground state's own method and magnetic order, for a metal or an insulator. They leave out the longitudinal shift, anharmonicity and the rest of the zone, so they can't show that a crystal is stable. Against 15 or more crystals' measurements, r²SCAN's and HSE06's highest frequency was typically 2 or 3% off, more if soft. Our DFT code gives the force constants, or VASP the forces on displaced atoms, from which our own scripts take them. The scripts impose the crystal's symmetry and the acoustic sum rule, and find the modes."}, "notes": ["Our DFT code calculated the vibrations at Γ by perturbation theory in LDA, for the relaxed crystal."], "values": {"lowest_optical_vibration_at_Γ_in_cm⁻¹": 81, "highest_vibration_at_Γ_without_the_longitudinal_shift_in_cm⁻¹": 358}, "structure": {"cell": {"a": 5.571, "c": 11.183}, "sites": [["Zn", "4a", 0, 0, 0], ["Sn", "4b", 0, 0, 0.5], ["P", "8d", 0.224, 0.25, 0.125]], "relaxed_in": "LDA", "starting_structure": "a calculated one from the Materials Project"}, "notes_on_the_results": {"notes": ["Optical vibrations at Γ in cm⁻¹, each with the element that has the largest share of its kinetic energy: 81 (×2, 50% Sn), 100 (50% Zn), 104 (51% Sn), 114 (×2, 47% Zn), 178 (×2, 67% Zn), 205 (57% Zn), 307 (100% P), 307 (100% P), 324 (×2, 75% P), 325 (74% P), 331 (×2, 81% P), 334 (×2, 85% P), 337 (100% P), 356 (87% P), 358 (87% P). In a polar crystal these are the transverse frequencies.", "Each element's frequency in cm⁻¹, if one of its atoms moved in every primitive cell, all in step, with the other atoms held, as a root mean square over sites and directions: Zn 176, Sn 162 and P 308. The root mean square of all the frequencies at Γ, with the three acoustic ones as zero, is 248 cm⁻¹."]}, "run_times": {"this_calculation": ["Our DFT code, LDA DFPT Γ-point phonons with their ground state (8 atoms, 147 k-points): 28 s on 16 vCPUs (AMD EPYC)."]}}